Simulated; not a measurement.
{"material": "P4₂/nmc HfO₂(100), distorted by relaxation, on Fm-3m TiN(100)", "what": "A dielectric film's permittivity, and the inverse capacitance of its ideal interface, calculated in r²SCAN+rVV10", "check_against_measurements": "The interface capacitance from this method failed its check against measurements, so it is only an ideal, abrupt interface's and shouldn't be taken for a real device's. On six measured capacitors it did worse than guessing, being about 60 m²/F too low for two of amorphous Al₂O₃, for which sapphire stood in, and from 7 too low to 9 too high for the others. The permittivities were far better than guessing, but also missed the bars that were set beforehand: the static one through a few crystals with soft modes, and the electronic one narrowly.", "cell": {"method": "Both lattices are from r²SCAN+rVV10 in VASP, and the electrode is strained to fit the film. This is the pair's smallest fit, whose faces needn't be those that would grow. The learned potential PET-MAD, with D3's dispersion, relaxed 32 placings and chose the endings and how the two lie. r²SCAN+rVV10 in our DFT code then relaxed the stack to 0.01 eV/Å, within any symmetry that it nearly had, and with the electrode's last 3 Å held where that potential left it. The DFT runs have no spin. It wasn't searched for unstable modes, and nothing tests whether the two would react.", "film": {"bulk_lattice_lengths_A": [3.564, 3.564, 5.152], "atoms": 117, "thickness_between_outer_atoms_A": 22.0, "plane_at_the_interface_before_relaxing": "3 Hf and 6 O"}, "electrode": {"bulk_lattice_lengths_A": [4.233, 4.233, 4.233], "atoms": 60, "thickness_between_outer_atoms_A": 8.6, "plane_at_the_interface_before_relaxing": "6 Ti and 6 N", "strain_in_the_plane": "+4.8% and −2.2%"}, "shortest_distance_across": "2.03 Å, from the electrode's Ti to the film's O"}, "warnings": ["Some of these results are doubtful; see the notes after them."], "definitions": "The permittivity is along the film's normal. For a film of thickness t, 1/C per area is t/(ε ε₀) plus this one interface's inverse capacitance, and a capacitor's other interface adds its own. t counts from where the film would begin if all its atoms had the density of its middle, and each Å by which that plane is moved into the film adds 11.29/ε m²/F. A negative value only means that the film acts thinner than t. The added oxide thickness is the same quantity in Å of SiO₂. The electrode's imperfect screening is included. A small part of that, the Fermi level's rise within its bands, was worked out from its levels outside the program. Here t counts from 1.35 Å above the electrode's highest atom. Our DFT code's own output counts t from the input's dielectric_boundary, midway between the two sides, and lacks that small part, so it prints another value.", "with_relaxed_ions": {"method": "r²SCAN+rVV10, on 4×3 k-points with 0.15 eV of Gaussian smearing. A charged sheet over the film draws in 3×10¹² electrons per cm², and the values come from a straight line through the potential's change in the film. The ions relax in its field, at 0 K, with the film free along its normal and in shear but clamped in its plane. Constant forces cancel those that the first relaxation left.", "program": "Our DFT code (PAW, 500 eV)", "known_error": "The permittivity was a median of 4% from measurements at room temperature, on 39 crystals, but four of the five measured above 30 came out 18 to 110% too high. The inverse capacitance failed its check, and in trials on about 40 stacks a thicker film, a tighter relaxation or an electrode's finer k-mesh moved it by up to 0.8 m²/F, but for one that then fell into another structure.", "warnings": ["Some of these results are doubtful; see the notes after them."], "why_null": "The film is too thin or uneven for one permittivity, which varies by 67% in its middle. The inverse capacitance's own estimated error is 1.4 m²/F.", "errors_from_the_lines_bend_and_any_leak_alone": {"permittivity": 40.0, "inverse_capacitance_m2_per_F": 1.0}, "static_permittivity": null, "inverse_interface_capacitance_m2_per_F": null, "added_oxide_thickness_A": null, "notes_on_the_results": {"warnings": ["The gate stack's results may be inaccurate because the permittivity varies by 66.9% near the middle of the film. Use a thicker film of one material.", "So high a permittivity rests on a soft mode, and is very sensitive to the lattice and the temperature."]}}, "with_frozen_ions": {"method": "r²SCAN+rVV10, on 4×3 k-points with 0.15 eV of Gaussian smearing. A charged sheet over the film draws in 3×10¹² electrons per cm², and the values come from a straight line through the potential's change in the film. The ions are frozen.", "program": "Our DFT code (PAW, 500 eV)", "known_error": "The permittivity was 5% too high on average, against 36 measured crystals. This inverse capacitance wasn't compared with measurements. A k-mesh twice as fine moved it by up to 0.3 m²/F on ten electrodes. VASP repeated it within 0.5 on five of the six stacks that had a value in both codes.", "errors_from_the_lines_bend_and_any_leak_alone": {"permittivity": 0.05, "inverse_capacitance_m2_per_F": 0.3}, "electronic_permittivity": 4.88, "inverse_interface_capacitance_m2_per_F": 1.5, "added_oxide_thickness_A": 0.5}, "bulk_crystal": {"method": "The dielectric response of the film's bulk crystal in r²SCAN+rVV10, along the film's normal, at 0 K and in a fixed cell", "program": "our DFT code", "known_error": "Against measurements, the electronic value was 5% too high on average (41 crystals). The static one was a median of 5% off (43), but up to 60% too high where a mode is soft, and over three times too high in rutile.", "warnings": ["Some of these results are doubtful; see the notes after them."], "pressure_at_this_lattice_GPa": 1.3, "static_permittivity": 89.9, "electronic_permittivity": 4.92, "notes_on_the_results": {"warnings": ["The static dielectric tensor may be off by 0.2% because a polar mode is soft. Rerun with .accuracy('high') and without any SCF tolerance, then compare the two tensors."]}}, "structure": {"about": "As relaxed above. The first 117 atoms are the film's.", "cell_in_the_plane_A": [[3.564, 5.152], [-7.128, 5.152]], "symbols": "Hf O O Hf O O Hf O O Hf O O Hf O O Hf O O Hf O O Hf O O Hf O O Hf O O Hf O O Hf O O Hf O O Hf O O Hf O O Hf O O Hf O O Hf O O Hf O O Hf O O Hf O O Hf O O Hf O O Hf O O Hf O O Hf O O Hf O O Hf O O Hf O O Hf O O Hf O O Hf O O Hf O O Hf O O Hf O O Hf O O Hf O O Hf O O Hf O O Ti N Ti N Ti N Ti N Ti N Ti N Ti N Ti N Ti N Ti N Ti N Ti N Ti N Ti N Ti N Ti N Ti N Ti N Ti N Ti N Ti N Ti N Ti N Ti N Ti N Ti N Ti N Ti N Ti N Ti N", "positions_A": "-3.66 6.56 38.11; -1.88 5.42 38.49; -1.88 7.84 38.42; -1.88 4.04 36.92; -3.66 5.17 36.66; -3.66 7.82 36.55; -3.66 7.26 34.52; -1.87 6.26 34.64; -5.44 3.63 34.80; -1.88 4.78 33.08; -3.66 5.84 32.89; -3.67 8.46 32.92; -3.67 7.56 31.02; -1.88 6.58 31.05; -5.44 3.98 31.15; -1.88 5.07 29.38; -3.68 6.10 29.32; -3.67 8.68 29.33; -3.65 7.71 27.49; -1.88 6.66 27.58; -5.46 4.11 27.55; -1.87 5.11 25.78; -3.60 6.19 25.73; -3.62 8.75 25.72; -3.66 7.71 23.96; -1.87 6.69 23.81; -5.44 4.13 23.90; -1.87 5.15 22.14; -3.83 6.12 22.19; -3.60 8.72 22.06; -3.81 7.40 20.47; -1.91 6.77 20.69; -5.01 4.08 20.20; -1.88 4.71 18.23; -3.56 6.05 18.76; -3.64 8.72 18.90; -3.67 7.55 17.21; -2.35 6.12 16.58; -1.83 8.65 17.00; -0.10 1.40 38.11; -5.44 5.42 38.48; 1.69 2.69 38.42; -5.44 4.04 36.92; -0.10 0.02 36.66; -0.10 2.67 36.56; -0.10 2.11 34.53; -5.44 6.26 34.65; 1.68 3.63 34.81; -5.44 4.78 33.08; -0.10 0.68 32.91; -0.10 3.31 32.92; -0.09 2.44 31.00; -5.46 6.57 31.07; 1.68 3.99 31.14; -5.45 5.04 29.39; -0.09 0.96 29.27; -0.09 3.54 29.30; -0.10 2.50 27.50; -5.42 6.68 27.46; 1.72 4.09 27.53; -5.42 5.16 25.73; -0.13 1.00 25.77; -0.07 3.60 25.75; -0.10 2.52 24.01; -5.44 6.74 24.16; 1.74 4.10 23.92; -5.46 4.92 22.00; -0.04 1.02 22.22; -0.23 3.60 22.26; -0.19 2.58 20.52; -5.67 6.49 20.20; 1.54 3.96 20.44; -5.55 5.02 18.44; -0.28 0.76 18.10; -0.13 3.38 18.62; 0.06 2.44 16.77; -5.34 6.39 16.93; 1.91 3.71 16.86; -0.10 6.56 38.11; 1.69 5.42 38.49; -1.88 2.69 38.42; 1.69 4.04 36.92; -0.10 5.17 36.66; -3.66 2.67 36.55; -0.10 7.27 34.52; -1.88 1.10 34.65; -1.88 3.63 34.81; 1.68 4.78 33.09; -0.09 5.85 32.88; -3.65 3.31 32.91; -3.66 2.41 31.02; -1.86 1.43 31.04; -1.87 3.99 31.14; 1.69 5.06 29.38; -0.09 6.09 29.33; -3.66 3.53 29.32; -3.68 2.55 27.50; -1.91 1.51 27.51; -1.89 4.08 27.53; 1.67 5.12 25.76; -0.12 6.18 25.72; -3.74 3.60 25.75; -3.65 2.58 23.94; -1.88 1.52 23.96; -1.95 4.13 24.01; 1.74 5.13 22.16; -0.01 6.13 22.09; -3.59 3.54 22.15; -3.64 2.49 20.32; -1.79 1.36 20.25; -1.87 4.09 20.32; 1.61 4.89 18.60; -0.24 6.04 18.65; -3.28 3.30 18.30; -0.41 7.08 16.79; -1.97 1.94 16.47; -0.53 4.52 16.51; -0.29 4.62 6.17; 1.79 5.05 6.00; 1.79 5.05 8.15; -0.29 4.62 8.14; -0.29 4.62 10.23; 1.79 5.05 10.24; 1.76 5.05 12.31; -0.29 4.62 12.36; -0.32 4.63 14.49; 1.80 5.06 14.37; -5.04 8.05 6.17; -2.96 8.48 6.00; -2.96 8.48 8.15; -5.04 8.05 8.14; -5.04 8.05 10.23; -2.96 8.48 10.25; -2.97 8.43 12.34; -5.04 8.06 12.33; -5.02 8.17 14.35; -2.99 8.48 14.48; -2.66 6.33 6.17; -0.58 6.77 6.00; -0.59 6.76 8.15; -2.66 6.33 8.14; -2.66 6.34 10.23; -0.59 6.76 10.26; -0.58 6.74 12.40; -2.66 6.33 12.35; -2.70 6.26 14.43; -0.56 6.82 14.58; -2.07 2.04 6.17; 0.01 2.47 6.00; 0.01 2.47 8.15; -2.07 2.04 8.14; -2.07 2.04 10.24; 0.01 2.47 10.26; 0.00 2.50 12.39; -2.07 2.04 12.34; -2.02 2.00 14.42; 0.06 2.45 14.58; -6.82 5.47 6.17; -4.74 5.91 6.00; -4.74 5.91 8.15; -6.82 5.48 8.14; -6.82 5.48 10.24; -4.74 5.91 10.24; -4.72 5.93 12.32; -6.82 5.48 12.32; -6.81 5.41 14.28; -4.73 5.87 14.38; -4.45 3.76 6.17; -2.37 4.19 6.00; -2.37 4.19 8.15; -4.45 3.76 8.14; -4.46 3.74 10.24; -2.37 4.19 10.24; -2.36 4.20 12.33; -4.44 3.76 12.33; -4.47 3.83 14.32; -2.40 4.17 14.40"}, "notes_on_the_results": {"warnings": ["In the film's middle, bonds have changed by 0.07 Å rms and the spacing by +0.6%. So it is no longer quite the named crystal."]}, "run_times": ["structure search with the learned potential PET-MAD and D3 (177 atoms): 386 s on 16 vCPUs (Intel Xeon).", "r²SCAN+rVV10 relaxation of the stack in our DFT code (177 atoms): 1,192 s on 32 vCPUs (AMD EPYC).", "r²SCAN+rVV10 gating of the stack with frozen ions in our DFT code (177 atoms): 701 s on 32 vCPUs (AMD EPYC).", "r²SCAN+rVV10 gating of the stack with relaxed ions in our DFT code (177 atoms): 5,575 s on 60 vCPUs (Intel Xeon).", "r²SCAN+rVV10 dielectric response of the bulk crystal in our DFT code (6 atoms): 34 s on 16 vCPUs (AMD EPYC)."]}